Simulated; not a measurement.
{"formula": "CsRbBi2O4", "space_group": "C2", "property": "refractive index and optical absorption", "method": {"name": "r²SCAN by independent particles, moved to HSE06's gap, without excitons, local fields, phonons or spin–orbit coupling", "program": "dft", "known_error": "In our tests on 54 crystals with direct gaps over 1.2 eV, it missed the refractive index measured below the gap by 3% on average, while Abbe numbers were about a quarter too high, and absorption near the edge was often only half the measured."}, "notes": ["If p, d or f levels of Bi form a band edge, spin–orbit coupling mixes them, which can brighten a weak or forbidden transition, though not one that parity forbids, and can shrink the spread between polarisations.", "The onsets share the error of HSE06's gap. In our tests on 150 semiconductors to which it gave 1 to 4 eV, HSE06 missed the measured gap by 0.3 eV on average, and was up to about 1 eV too narrow in ionic ones.", "Coordinates of k are in the reciprocal axes of the conventional cell."], "caution": "Some of these results are doubtful; see the notes after them.", "values": {"refractive_index_at_long_wavelengths": 1.95, "electronic_permittivity": 3.81, "refractive_index_at_589_nm": 2.02, "refractive_index_at_589_nm_by_polarisation": {"along b": 1.94, "nearly perpendicular to the bc plane": 1.99, "at 5° from c": 2.13}, "birefringence_at_long_wavelengths": 0.161, "birefringence_at_589_nm": 0.189, "abbe_number": 19, "onset_of_direct_absorption_at_1_per_μm_eV": 3.72, "onset_above_band_gap_eV": 0.46, "onset_of_direct_absorption_at_10_per_μm_eV": 4.22, "direct_absorption_at_589_nm_per_μm": 0, "efficiency_of_an_ideal_solar_cell_0.5_μm_thick_by_direct_absorption_percent": 1.1}, "structure": {"cell": {"a": 8.221, "b": 8.997, "c": 5.979, "beta": 123.27}, "sites": [["Cs", "2a", 0, 0, 0], ["Rb", "2b", 0, 0.2758, 0.5], ["Bi", "2a", 0, 0.5484, 0], ["Bi", "2b", 0, 0.731, 0.5], ["O", "4c", 0.1772, 0.5845, 0.4588], ["O", "4c", 0.1791, 0.6956, 0.9634]], "relaxed_in": "r²SCAN", "starting_structure": "a calculated one from the Open Quantum Materials Database"}, "ground_state": {"method": "r²SCAN", "program": "dft", "energy_above_hull_meV_per_atom": 8, "magnetic_order": "none"}, "notes_on_the_results": {"notes": ["Every transition is moved up by 0.64 eV, which makes the least direct gap 3.27 eV, as in HSE06. That is also its band gap, to within 0.02 eV.", "The transition across r²SCAN's least direct gap, at a point near k = (0.05, 1, 0.05), is weak: its Kane energy 2|p|²/m is 0.05 eV, as a mean over polarisations. The first transition at that point whose mean Kane energy is 1 eV or more lies 0.76 eV higher.", "Direct absorption that is under 1 per μm, but can still matter in a thick piece, begins at the least direct gap of 3.27 eV.", "Some polarisation reaches 1 per μm at 3.38 eV, and at 3.96 eV all of them do, a spread of 0.58 eV. The first polarisation lies along b and the last at 28° from c, 90° apart.", "Up to 10 eV, the mean ε₂, smoothed by 0.1 eV, has peaks of 3.6 at 5.2 eV, 5.1 at 6.1 eV and 4.1 at 7.4 eV.", "Spin–orbit coupling, which is left out, narrows the least direct gap by 0.08 eV, and may move the onsets by as much.", "The remaining notes are on the crystal's structure and ground state.", "Without spin–orbit coupling, a wide gap in r²SCAN of an oxide of Bi is typically within about 10% of the measured edge of absorption."]}, "run_times": {"this_property": ["HSE06 single point with band energies (8 atoms, 60 k-points, bands at 4 k-points): 22 s on 16 vCPUs (Intel Xeon).", "r²SCAN single point with independent-particle optics (8 atoms, 80 k-points, 71 bands, k·p interpolation between the k-points): 91 s on 4 vCPUs (Intel Xeon).", "r²SCAN single point with independent-particle optics (8 atoms, 80 k-points, 1 k-point for the optics, 17 empty bands): 34 s on 4 vCPUs (Intel Xeon).", "Together these used 14 vCPU-minutes."]}}